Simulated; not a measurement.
{"formula": "Pd4Pt2Au3", "space_group": "C2/m", "property": "electric field gradients and quadrupole couplings", "method": {"name": "r²SCAN", "program": "our DFT code", "known_error": "These runs use's own PAW data, which differ from the ground state's."}, "notes": ["The gradients are for atoms at rest. Vzz is the tensor's principal value of largest size. A coupling is the size of eQVzz/h, for the isotope's tabulated quadrupole moment Q (Stone, IAEA, INDC(NDS)-0833, 2021). A site's number counts its element's sites in the structure's order.", "Spin–orbit coupling is left out, which can move the gradients at and beside Pt and Au. In our tests it moved some heavy elements' by next to nothing, and Bi's in Bi₂Se₃ by over half.", "We haven't compared a gradient at Pt with measurement, so the known error doesn't cover it."], "caution": "Some of these results are doubtful; see the notes after them.", "values": {"sites": {"Pd1": {"Vzz_1e21_V_per_m2": -2.85, "asymmetry": 0.87, "isotope": "105Pd", "quadrupole_coupling_size_MHz": 45.5, "highest_NQR_line_MHz": 12.3}, "Pd2": {"Vzz_1e21_V_per_m2": -3.17, "asymmetry": 0.47, "isotope": "105Pd", "quadrupole_coupling_size_MHz": 50.5, "highest_NQR_line_MHz": 14.6}, "Pt": {"Vzz_1e21_V_per_m2": -2.74, "asymmetry": 0.34}, "Au1": {"Vzz_1e21_V_per_m2": 1.94, "asymmetry": 0.67, "Vzz_axis": "along a", "isotope": "197Au", "quadrupole_coupling_size_MHz": 25.7, "highest_NQR_line_MHz": 13.7}, "Au2": {"Vzz_1e21_V_per_m2": 1.29, "asymmetry": 0.21, "Vzz_axis": "along its bonds to Au and Pd", "isotope": "197Au", "quadrupole_coupling_size_MHz": 17.1, "highest_NQR_line_MHz": 8.62}}}, "structure": {"cell": {"a": 11.986, "b": 3.985, "c": 6.28, "beta": 108.35}, "sites": [["Pd", "4i", 0.2237, 0, 0.3333], ["Pd", "4i", 0.4448, 0, 0.6691], ["Pt", "4i", 0.3311, 0, 0.9962], ["Au", "2a", 0, 0, 0], ["Au", "4i", 0.1121, 0, 0.6626]], "relaxed_in": "r²SCAN", "starting_structure": "a calculated one from the Alexandria database"}, "ground_state": {"method": "r²SCAN", "program": "our DFT code", "energy_above_hull_meV_per_atom": 55, "magnetic_order": "none"}, "notes_on_the_results": {"notes": ["By Löwdin's projections in our DFT code, Au1's d orbitals hold 9.69 electrons, and dxy + dx²−y² − (dxz + dyz)/2 − dz² is +0.02, with z along the axis of Vzz; Au2's d orbitals hold 9.70 electrons, and dxy + dx²−y² − (dxz + dyz)/2 − dz² is 0.00, with z along the axis of Vzz. These counts move charge from anions to cations, so they compare only between sites with like neighbours, and to about 0.03 electron. A positive imbalance makes Vzz more positive, but uneven p orbitals, which aren't counted, often outweigh it.", "The gradient at Pd1, Pd2 and Pt is what is left of large parts that cancel. In our repeats of gradients over 0.3 × 10²¹ V/m² that passed our other checks, our DFT code's and VASP's sizes differed by over a quarter at 3 of 36 sites of Pd.", "The gradient at Au1 and Au2 is less sure than the known error says. Those of linear gold(I) were 11 to 38% too small, and those of square-planar gold(III) up to 1.9 mm/s off, most of all where the measured one is near zero.", "At Pd1, Pd2 and Pt, a coarser mesh of k-points may change the gradient by up to a quarter, or by 0.04 × 10²¹ V/m² where it is small.", "Where the asymmetry is near 1, Vzz's sign and axis say little."]}, "run_times": {"this_property": ["Our DFT code, r²SCAN single point with electric field gradients (9 atoms, 3,087 k-points): 86 s on 16 vCPUs (Intel Xeon).", "Our DFT code, r²SCAN single point with electric field gradients on a coarser k-mesh as a check (9 atoms, 1,470 k-points): 80 s on 16 vCPUs (Intel Xeon).", "Our DFT code, r²SCAN single point (9 atoms, 720 k-points): 21 s on 16 vCPUs (AMD EPYC).", "Together these used 50 vCPU-minutes."]}}